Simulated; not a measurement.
{"series": "Al on C's site in diamond, at each charge, as a scatterer of heat", "what_changes": "the charge", "about": "These values are gathered from the members' own records, and the series may have further members that aren't given here. A pair of members is compared in the methods that have both. The methods disagree on it if two put it in opposite orders, each by more than any stated margin, and it's otherwise too close to tell if one is within that margin. Signs are counted likewise. A percentage is null where the mean size is within the margin. Agreement between methods doesn't show that they're right.", "quantities": [{"quantity": "the thermal resistivity that 1e20 defects per cm³ add at 300 K, in m K/kW", "methods_and_checks": ["Each value is from VASP's force constants in that method, our T-matrix for one defect, and phono3py's Boltzmann equation, with our own sum over the three lowest branches. HSE06 and PBEsol take part of their force constants from r²SCAN, so the three aren't independent. Scattering by free carriers is left out, and for dopants that give them the measured added resistivity is typically four times r²SCAN's. For other impurities r²SCAN's is typically off by a factor of 1.6, either way. Both missed our pass mark of 1.5. Defects nearly always lower the conductivity, so the tally of signs says little here."], "members": [{"member": "a charge of +1", "note": "It's rough in every method, for a reason that its own record gives.", "r²SCAN": 1.26, "HSE06": 1.14, "PBEsol": 1.25}, {"member": "a charge of −1", "r²SCAN": 0.963, "HSE06": 0.858, "PBEsol": 0.951}], "agreement": {"all methods": {"on_each_member's_sign": {"agree": 2, "disagree": 0}, "on_each_pair's_order": {"agree": 1, "disagree": 0}}, "HSE06 against r²SCAN": {"on_each_member's_sign": {"agree": 2, "disagree": 0}, "on_each_pair's_order": {"agree": 1, "disagree": 0}, "mean_difference": -0.113, "mean_absolute_difference_as_percent_of_the_mean_size": 10.1, "mean_absolute_difference_in_changes_between_members_as_percent_of_their_mean_size": 5.1}, "PBEsol against r²SCAN": {"on_each_member's_sign": {"agree": 2, "disagree": 0}, "on_each_pair's_order": {"agree": 1, "disagree": 0}, "mean_difference": -0.011, "mean_absolute_difference_as_percent_of_the_mean_size": 1.0, "mean_absolute_difference_in_changes_between_members_as_percent_of_their_mean_size": 0.7}}}, {"quantity": "the fall in the conductivity, as a mean over directions, at 300 K with 1e20 defects per cm³, in per cent", "methods_and_checks": ["Each value is from VASP's force constants in that method, our T-matrix for one defect, and phono3py's Boltzmann equation, with our own sum over the three lowest branches. HSE06 and PBEsol take part of their force constants from r²SCAN, so the three aren't independent. Scattering by free carriers is left out, and for dopants that give them the measured added resistivity is typically four times r²SCAN's. For other impurities r²SCAN's is typically off by a factor of 1.6, either way. Both missed our pass mark of 1.5. Defects nearly always lower the conductivity, so the tally of signs says little here."], "members": [{"member": "a charge of +1", "note": "It's rough in every method, for a reason that its own record gives.", "r²SCAN": 73.9, "HSE06": 74.1, "PBEsol": 73.5}, {"member": "a charge of −1", "r²SCAN": 68.4, "HSE06": 68.3, "PBEsol": 67.9}], "agreement": {"margin": 1.0, "all methods": {"on_each_member's_sign": {"agree": 2, "disagree": 0}, "on_each_pair's_order": {"agree": 1, "disagree": 0}}, "HSE06 against r²SCAN": {"on_each_member's_sign": {"agree": 2, "disagree": 0}, "on_each_pair's_order": {"agree": 1, "disagree": 0}, "mean_difference": 0.05, "mean_absolute_difference_as_percent_of_the_mean_size": 0.2, "mean_absolute_difference_in_changes_between_members_as_percent_of_their_mean_size": 5.5}, "PBEsol against r²SCAN": {"on_each_member's_sign": {"agree": 2, "disagree": 0}, "on_each_pair's_order": {"agree": 1, "disagree": 0}, "mean_difference": -0.45, "mean_absolute_difference_as_percent_of_the_mean_size": 0.6, "mean_absolute_difference_in_changes_between_members_as_percent_of_their_mean_size": 1.8}}}, {"quantity": "the guest's mean stiffness against being moved alone, as a change in per cent from that of the atom that it replaces", "methods_and_checks": ["Each value is from VASP's force constants in that method, our T-matrix for one defect, and phono3py's Boltzmann equation, with our own sum over the three lowest branches. HSE06 and PBEsol take part of their force constants from r²SCAN, so the three aren't independent. Scattering by free carriers is left out, and for dopants that give them the measured added resistivity is typically four times r²SCAN's. For other impurities r²SCAN's is typically off by a factor of 1.6, either way. Both missed our pass mark of 1.5."], "members": [{"member": "a charge of +1", "note": "It's rough in every method, for a reason that its own record gives.", "r²SCAN": -26.0, "HSE06": -31.0, "PBEsol": -27.0}, {"member": "a charge of −1", "r²SCAN": -6.0, "HSE06": -10.0, "PBEsol": -8.0}], "agreement": {"margin": 2.0, "all methods": {"on_each_member's_sign": {"agree": 2, "disagree": 0}, "on_each_pair's_order": {"agree": 1, "disagree": 0}}, "HSE06 against r²SCAN": {"on_each_member's_sign": {"agree": 2, "disagree": 0}, "on_each_pair's_order": {"agree": 1, "disagree": 0}, "mean_difference": -4.5, "mean_absolute_difference_as_percent_of_the_mean_size": 28.1, "mean_absolute_difference_in_changes_between_members_as_percent_of_their_mean_size": 5.0}, "PBEsol against r²SCAN": {"on_each_member's_sign": {"agree": 2, "disagree": 0}, "on_each_pair's_order": {"agree": 1, "disagree": 0}, "mean_difference": -1.5, "mean_absolute_difference_as_percent_of_the_mean_size": 9.4, "mean_absolute_difference_in_changes_between_members_as_percent_of_their_mean_size": 5.0}}}]}